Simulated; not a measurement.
{"formula": "CsPb(CO3)2", "space_group": "C2/c", "property": "plasma frequency and Fermi velocity", "method": {"name": "r²SCAN", "program": "The DFT code and BoltzTraP2 26.3.1", "known_error": "In our tests on 28 metals, its plasma frequencies missed the measured ones by 13% in the median and were mostly too high, most of all in the magnets Fe and FeSn, at 1.7 and 2.6 times the measured."}, "notes": ["BoltzTraP2 interpolated the bands from 498 irreducible k-points. The sums over the Fermi surface are at 300 K, without spin–orbit coupling. The plasma frequency is Drude's, unscreened. All electrons are taken to have one mean free path λ, which isn't calculated. Correlations that make electrons heavier are left out."], "structure": {"cell": {"a": 9.394, "b": 10.004, "c": 7.766, "beta": 117.53}, "sites": [["Cs", "4e", 0, 0.1079, 0.25], ["Pb", "4e", 0, 0.6445, 0.25], ["C", "8f", 0.2175, 0.3956, 0.2345], ["O", "8f", 0.0863, 0.3573, 0.0938], ["O", "8f", 0.1481, 0.1659, 0.7048], ["O", "8f", 0.2232, 0.5023, 0.333]], "relaxed_in": "r²SCAN", "starting_structure": "a calculated one from the Alexandria database"}, "values": {"plasma_frequency_eV": 2.13, "rms_fermi_velocity_1e5_m_per_s": 3.35, "resistivity_times_mean_free_path_1e-16_ohm_m2": 38.5, "lowest_plasma_frequency_eV": 0.37, "highest_plasma_frequency_eV": 2.67, "resistivity_times_mean_free_path_along_best_axis_1e-16_ohm_m2": 24.7, "resistivity_times_mean_free_path_along_worst_axis_1e-16_ohm_m2": 924}, "ground_state": {"method": "r²SCAN", "program": "dft", "energy_above_hull_meV_per_atom": 53, "magnetic_order": "none"}, "notes_on_the_results": {"notes": ["The plasma frequency is 2.67 eV along b, 2.50 along a and 0.37 normal to the ab plane, with a root mean square of 2.13. On their own k-mesh, these sums have 0.25 states per eV and atom at the Fermi level.", "The resistivity times λ is 24.7 × 10⁻¹⁶ Ω m² along b, 27.6 along a and 924 normal to the ab plane, with a harmonic mean of 38.5."]}, "run_times": {"this_property": ["r²SCAN single point with band energies, 5 runs (20 atoms, 160 k-points): from 13 s (bands at 72 k-points) to 31 s (bands at 498 k-points) on 16 vCPUs (Intel Xeon), summing to 2.0 min.", "BoltzTraP2, band interpolation and Boltzmann transport, 3 runs (20 atoms, 2 bands): from 2 s (72 irreducible k-points) to 2 s (498 irreducible k-points) on 4 vCPUs (Intel Xeon), summing to 6 s.", "Together these used 33 vCPU-minutes."]}}